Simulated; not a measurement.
{"formula": "La6GeTe5", "space_group": "C2/m", "property": "electric field gradients and quadrupole couplings", "method": {"name": "r²SCAN+rVV10", "program": "dft", "known_error": "In our tests on 74 crystals, 83 quadrupole couplings of various elements lay typically 10% from the measured ones, and within 25% four times in five, though small ones can be far off."}, "notes": ["The gradients are for atoms at rest. Vzz is the tensor's principal value of largest size. A coupling is the size of eQVzz/h, for the isotope's tabulated quadrupole moment Q (Stone, IAEA, INDC(NDS)-0833, 2021). A site's number counts its element's sites in the structure's order.", "Spin–orbit coupling is left out, which can move the gradients at and beside Te. In our tests it moved some heavy elements' by next to nothing, and Bi's in Bi₂Se₃ by over half."], "caution": "Some of these results are doubtful; see the notes after them.", "structure": {"cell": {"a": 7.882, "b": 13.653, "c": 7.883, "beta": 109.39}, "sites": [["La", "4i", 0.2342, 0, 0.7591], ["La", "8j", 0.236, 0.1576, 0.2365], ["Ge", "2a", 0, 0, 0], ["Te", "2d", 0, 0.5, 0.5], ["Te", "4g", 0, 0.3344, 0], ["Te", "4h", 0, 0.1729, 0.5]], "relaxed_in": "r²SCAN+rVV10", "starting_structure": "a calculated one from the Alexandria database"}, "values": {"sites": {"La1": {"Vzz_1e21_V_per_m2": -3.94, "asymmetry": 0.01, "Vzz_axis": "along its bonds to Ge and Te", "isotope": "139La", "quadrupole_coupling_size_MHz": 19.6, "highest_NQR_line_MHz": 4.2}, "La2": {"Vzz_1e21_V_per_m2": -3.99, "asymmetry": 0.13, "Vzz_axis": "along its bonds to Ge and Te", "isotope": "139La", "quadrupole_coupling_size_MHz": 19.9, "highest_NQR_line_MHz": 4.25}, "Ge": {"Vzz_1e21_V_per_m2": null}, "Te1": {"Vzz_1e21_V_per_m2": 5.95, "asymmetry": 0.06}, "Te2": {"Vzz_1e21_V_per_m2": 0.65, "asymmetry": 0.97}, "Te3": {"Vzz_1e21_V_per_m2": -3.33, "asymmetry": 0.14}}}, "ground_state": {"method": "r²SCAN+rVV10", "program": "dft", "energy_above_hull_meV_per_atom": 0, "magnetic_order": "none"}, "notes_on_the_results": {"notes": ["In 10²¹ V/m², Vzz comes out as +0.21 (asymmetry 0.52) at Ge. That isn't given as a value, since it changes much with the k-points.", "At Te1, Te2 and Te3, a coarser mesh of k-points may change the gradient by up to a quarter, or by 0.04 × 10²¹ V/m² where it is small.", "Where the asymmetry is near 1, Vzz's sign and axis say little."]}, "run_times": {"this_property": ["r²SCAN+rVV10 single point with electric field gradients, 2 runs (12 atoms): 23 s (294 k-points) and 34 s (8×8×8 k-mesh) on 16 vCPUs (AMD EPYC)."]}}